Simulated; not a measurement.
{"formula": "CdGa2Br2Cl6", "space_group": "P-3", "property": "band gap", "method": {"name": "HSE06, without phonons or spin–orbit coupling, but for the values that name the coupling", "program": "dft", "known_error": "In our tests on 31 oxides and halides of Zn, Cd, Ga, In, Ge, Sn or Sb, HSE06's gap was nearly always narrower than the measured one, by 0.55 eV on average."}, "notes": ["HSE06's band edges were sought on its k-mesh, at points where the ground state's bands lie at or near their edges, and where its own levels pointed to a narrower gap. So a place that symmetry doesn't fix is usually taken from those bands, and is only rough.", "Coordinates of k are in the reciprocal axes of the conventional cell."], "caution": "The crystal's structure or ground state is in some doubt; see the notes after the results.", "values": {"band_gap_eV": 3.23, "gap_type": "indirect", "valence_top_at": "near k = (0.67, −0.33, 0.42)", "conduction_bottom_at": "Γ", "least_direct_gap_eV": 3.52, "least_direct_gap_at": "Γ", "band_gap_with_spin_orbit_eV": 3.22}, "structure": {"cell": {"a": 6.327, "c": 9.194}, "sites": [["Cd", "1a", 0, 0, 0], ["Ga", "2d", "1/3", "2/3", 0.2546], ["Br", "2d", "1/3", "2/3", 0.4995], ["Cl", "6g", 0.0027, 0.343, 0.1649]], "relaxed_in": "r²SCAN+rVV10", "starting_structure": "a calculated one from the Alexandria database"}, "ground_state": {"method": "r²SCAN+rVV10", "program": "dft", "energy_above_hull_meV_per_atom": 36, "band_gap_eV": 2.48, "magnetic_order": "none"}, "notes_on_the_results": {"notes": ["The gap with spin–orbit coupling is HSE06's, less the 0.01 eV that the coupling takes from the gap in r²SCAN on this structure.", "The remaining notes are on the crystal's structure and ground state.", "The crystal's relaxation moved far from the starting structure."]}, "run_times": {"this_property": ["HSE06 single point with band energies (11 atoms, 36 k-points, bands at 3 k-points): 22 s on 16 vCPUs (Intel Xeon).", "r²SCAN single point, 2 runs (11 atoms): 7 s (36 k-points) and 15 s (150 k-points) on 4 vCPUs (Intel Xeon).", "r²SCAN single point with band energies, 2 runs (11 atoms, 36 k-points): 10 s (bands at 10 k-points) and 17 s (bands at 39 k-points) on 4 vCPUs (Intel Xeon).", "r²SCAN+SOC single point with band energies (11 atoms, 36 k-points, with a search for the band edges over many further k-points): 22 s on 16 vCPUs (Intel Xeon).", "Together these used 15 vCPU-minutes.", "Of these, the runs added for a study of the band edges with spin–orbit coupling (methods run: r²SCAN, r²SCAN+SOC) used 9.1 vCPU-minutes.", "A calculation may also rest on runs that weren't added for it."]}}